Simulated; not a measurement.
{"formula": "Sr4Te3S", "space_group": "P2/c", "property": "vacancy", "of": {"defect": "Te vacancy", "site": ["Te", "2f", 0.5, 0.8734, 0.25], "charge": 0}, "method": {"name": "r²SCAN+rVV10 supercell, relaxed in a fixed cell", "program": "dft", "known_error": "In 25 pure metals the vacancy's energy was 0.3 eV from the measured one on average and up to 1.1 eV off, and five vacancies other than O's in compounds with a gap were 0.2 to 1.1 eV too low; no alloy or metallic compound was checked, and of magnetic compounds only two oxides, whose O vacancies were 0.3 and 0.9 eV too high."}, "notes": ["It is in a supercell of 64 atoms that repeats every 13.0 Å.", "In the compound the chemical potential of Te is at most its element's, and wherever it is lower, the vacancy costs less by as much.", "Only the neutral defect was calculated, though in a crystal with a gap a charged one may cost less.", "An element's sites are numbered in the order in which the structure lists them.", "The values leave out spin–orbit coupling.", "The remaining notes are on the crystal's structure and ground state.", "The gap in r²SCAN+rVV10 is typically 20 to 30% too narrow, by our tests.", "With spin–orbit coupling a gap in r²SCAN+rVV10 is usually too narrow, so it needn't be nearer the real one than the gap without."], "structure": {"cell": {"a": 7.985, "b": 9.22, "c": 7.958, "beta": 109.52}, "sites": [["Sr", "4g", 0.2563, 0.1359, 0.0113], ["Sr", "4g", 0.2687, 0.3846, 0.4962], ["Te", "2e", 0, 0.1262, 0.25], ["Te", "2e", 0, 0.6234, 0.25], ["Te", "2f", 0.5, 0.8734, 0.25], ["S", "2f", 0.5, 0.3792, 0.25]], "relaxed_in": "r²SCAN+rVV10", "starting_structure": "a calculated one from the Alexandria database"}, "values": {"formation_energy_with_its_atom_put_in_its_element_eV": 4.55, "the_same_with_no_atom_moved_eV": 4.62, "element_as": "trigonal Te (space group P3_121)", "change_of_net_moment_muB": 0.0}, "ground_state": {"method": "r²SCAN+rVV10", "program": "dft", "energy_above_hull_meV_per_atom": 38, "magnetic_order": "none"}, "notes_on_the_results": {"notes": ["Of the sites that DFT relaxed, the cheapest is Te3.", "Relaxing moves the nearest atoms: 6 Sr by 0.07 Å inwards on average.", "The crystal's gap in r²SCAN+rVV10 is 2.07 eV, and the vacancy leaves 2.0 electrons in it, about 1.7 eV above the valence band.", "A learned potential (PET-OMat) gave DFT its first guesses, and found no other low minimum by pushing the atoms around this vacancy. Also relaxed: Te2, 0.02 eV higher (its largest move is Sr's 0.10 Å and its highest filled level lies about 1.8 eV above the valence band); Te1, 0.07 eV higher (its largest move is Sr's 0.18 Å and its highest filled level lies about 1.9 eV above the valence band)."]}, "run_times": {"this_property": ["The learned potential PET-OMat, relaxations of a supercell with a vacancy (63 atoms, 3 defect positions): 45 s on 16 vCPUs (AMD EPYC).", "r²SCAN+rVV10 relaxation in a fixed cell, 4 runs (4 k-points): from 34 s (64 atoms, 4 steps) to 59 s (63 atoms, 6 steps) on 16 vCPUs (AMD EPYC), summing to 2.8 min.", "r²SCAN+rVV10 single point, 12 runs (63 atoms): from 22 s (4 k-points) to 3.4 min (4 k-points, spin-polarised) on 16 vCPUs, summing to 16 min.", "r²SCAN+rVV10 single point, 2 runs (16 atoms): 21 s (16 k-points) and 31 s (36 k-points) on 4 vCPUs (Intel Xeon).", "Together these used 5.2 vCPU-hours.", "Its runs, timed or not, include those on the perfect crystal, but not any shared ones behind its element's energy."]}}